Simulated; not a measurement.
{"formula": "VNiPt", "space_group": "Pmmm", "property": "electric field gradients and quadrupole couplings", "method": {"name": "r²SCAN", "program": "our DFT code", "known_error": "These runs use our DFT code's usual PAW data, as the ground state did."}, "notes": ["The gradients are for atoms at rest. Vzz is the tensor's principal value of largest size. A coupling is the size of eQVzz/h, for the isotope's tabulated quadrupole moment Q (Stone, IAEA, INDC(NDS)-0833, 2021). A site's number counts its element's sites in the structure's order.", "Spin–orbit coupling is left out, which can move the gradients at and beside Pt. In our tests it moved some heavy elements' by next to nothing, and Bi's in Bi₂Se₃ by over half.", "We haven't compared a gradient at Pt with measurement, so the known error doesn't cover it.", "The gradients are those of the magnetic state, whose order, uneven filling of the orbitals or slight distortion can give a site a gradient or an asymmetry that the structure's symmetry forbids. Where it makes a site's atoms differ, the largest is given. An NQR line leaves out the hyperfine field of that order, which would split it."], "caution": "Some of these results are doubtful; see the notes after them.", "values": {"sites": {"V1": {"Vzz_1e21_V_per_m2": 2.29, "asymmetry": 0.43, "isotope": "51V", "quadrupole_coupling_size_MHz": 2.87, "highest_NQR_line_MHz": 0.604}, "V2": {"Vzz_1e21_V_per_m2": 1.42, "asymmetry": 0.9, "isotope": "51V", "quadrupole_coupling_size_MHz": 1.79, "highest_NQR_line_MHz": 0.349}, "Ni": {"Vzz_1e21_V_per_m2": 2.84, "asymmetry": 0.84, "isotope": "61Ni", "quadrupole_coupling_size_MHz": 11.1, "highest_NQR_line_MHz": 6.18}, "Pt": {"Vzz_1e21_V_per_m2": 10.9, "asymmetry": 0.71, "Vzz_axis": "along b"}}}, "structure": {"cell": {"a": 2.676, "b": 3.591, "c": 8.024}, "sites": [["V", "1a", 0, 0, 0], ["V", "1h", 0.5, 0.5, 0.5], ["Ni", "2q", 0, 0, 0.3479], ["Pt", "2t", 0.5, 0.5, 0.1749]], "relaxed_in": "r²SCAN", "starting_structure": "a calculated one from the Open Quantum Materials Database"}, "ground_state": {"method": "r²SCAN", "program": "our DFT code", "energy_above_hull_meV_per_atom": 39, "magnetic_order": "ferromagnetic", "kind_of_order_is_decided_in_this_method": false}, "notes_on_the_results": {"notes": ["By Löwdin's projections in our DFT code, Pt's d orbitals hold 8.92 electrons, and dxy + dx²−y² − (dxz + dyz)/2 − dz² is −0.01, with z along the axis of Vzz. These counts move charge from anions to cations, so they compare only between sites with like neighbours, and to about 0.03 electron. A positive imbalance makes Vzz more positive, but uneven p orbitals, which aren't counted, often outweigh it.", "The gradient at Pt is what is left of large parts that cancel.", "The gradient at Ni is less sure than the known error says. In our repeats of gradients over 0.3 × 10²¹ V/m² that passed our other checks, our DFT code's and VASP's sizes differed by over a quarter at 17 of 48 sites of Ni, against 4% of the sites of most other elements.", "At V1, V2 and Ni, a coarser mesh of k-points may change the gradient by up to a quarter, or by 0.04 × 10²¹ V/m² where it is small.", "Where the asymmetry is near 1, Vzz's sign and axis say little.", "The remaining notes are on the crystal's structure and ground state.", "Another structure of this formula, one from OQMD in space group Imm2, lies 11 meV per atom below the crystal.", "The magnetic order is undecided, since the lowest states are too close to rank with confidence. DFT often gives a metal weak moments that the real one lacks, so this one's may not be real."]}, "run_times": {"this_property": ["Our DFT code, r²SCAN single point with electric field gradients (6 atoms, 4,928 k-points, spin-polarised): 2.3 min on 16 vCPUs (Intel Xeon).", "Our DFT code, r²SCAN single point with electric field gradients on a coarser k-mesh as a check (6 atoms, 2,376 k-points, spin-polarised): 4.0 min on 4 vCPUs (Intel Xeon).", "Our DFT code, r²SCAN single point (6 atoms, 1,120 k-points, spin-polarised): 2.8 min on 4 vCPUs (AMD EPYC).", "Together these used 64 vCPU-minutes."]}}